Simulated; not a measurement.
{"formula": "Sr2Fe(PO4)3", "space_group": "C2/c", "property": "altermagnetism and spin splitting", "method": {"name": "r²SCAN+U (U = 2.5 eV on Fe)", "program": "dft", "known_error": "Its classing of a given order agreed with a second analysis for all 137 antiferromagnets in our tests, so it is as sure as the calculated order and structure."}, "notes": ["The remaining notes are on the crystal's structure and ground state.", "In our tests on oxides, the gap in r²SCAN with a U missed measured ones by 0.5 eV on average, and was about as often too wide as too narrow.", "r²SCAN+U can choose the wrong magnetic order, or give one to a crystal that really has none."], "structure": {"cell": {"a": 11.135, "b": 11.469, "c": 8.884, "beta": 125.44}, "sites": [["Sr", "8f", 0.2028, 0.0391, 0.2959], ["Fe", "4c", 0.25, 0.25, 0], ["P", "4e", 0, 0.5198, 0.25], ["P", "8f", 0.0578, 0.1944, 0.5459], ["O", "8f", 0.0664, 0.4439, 0.172], ["O", "8f", 0.0887, 0.0887, 0.4681], ["O", "8f", 0.1111, 0.198, 0.0545], ["O", "8f", 0.1136, 0.3095, 0.5191], ["O", "8f", 0.136, 0.4078, 0.8938], ["O", "8f", 0.1328, 0.173, 0.7546]], "relaxed_in": "r²SCAN+U (U = 2.5 eV on Fe)", "starting_structure": "a calculated one from the Materials Project"}, "values": {"is_altermagnet": false, "largest_spin_moment_within_a_sphere_μB": 4.04, "best_other_order_less_best_altermagnet_meV_per_magnetic_atom": -2.8}, "ground_state": {"method": "r²SCAN+U", "program": "dft", "energy_above_hull_meV_per_atom": 133, "magnetic_order": "antiferromagnetic"}, "notes_on_the_results": {"notes": ["In the calculated order, spins are parallel out to 4.70 Å, and opposed in all of the Fe–Fe pairs at 7.25 Å and in all at 7.99 Å. The real crystal's pattern can be another.", "It isn't an altermagnet, since a translation takes one spin's atoms to the other's, which makes the two spins' bands the same at every k-point. Of the orders that were searched, the best altermagnet lies 2.8 meV per Fe higher. That compares the best order of each sort on the structure and k-points of the search's rougher runs, and so leaves out what each gains by relaxing."]}}